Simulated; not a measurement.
{"property": "capture of carriers at a defect's level", "host": "monoclinic HfO₂", "formula": "HfO2", "space_group": "P2_1/c", "defect": "N on a site of O", "symbol": "N_O", "level": "(0/-1)", "lies_on": "site 2 of O's 2 kinds (3 Hf at a mean 2.08 Å in the crystal)", "method": "Every value is calculated by DFT, and not measured, in our plane-wave PAW DFT code. Each is under its method's name: the screened hybrid HSE06; DD-r²SCAN, which is r²SCAN with a share of 1/ε∞ = 0.22 of unscreened exact exchange; the middle-range hybrid HISS; or plain r²SCAN, whose gap is too narrow. The cell has 144 sites, on r²SCAN's lattice, with one mean-value k-point and smooth cutoffs centred on 510 eV (HSE06 and HISS) and 540 eV (DD-r²SCAN and r²SCAN). Each charge's start came from a search of many sites, shapes and spins in r²SCAN and HSE06, on an earlier build. HSE06 relaxed those starts. To find two states that a downhill path joins, one charge's structure is then given the other charge and relaxed. Each method relaxed both states at those spins, and followed each along the line through the minima, with closed shells kept unpolarised. Lower electronic states were searched for at both minima's structures, and not at the other points. The points take a looser SCF tolerance than the default, which moved a test's energy by under 0.2 meV. Where the carrier leaves its orbital on the defect, the difference of the two curves is extended as a straight line. Levels have Kumagai and Oba's correction (Phys. Rev. B 89, 195205), and count from that method's own band edges. The ions beyond the cell are added, as a second vibration that a point charge displaces, to the relaxation energies, Huang–Rhys factors, light, barriers and cross-sections. Cross-sections follow Alkauskas, Yan and Van de Walle (Phys. Rev. B 90, 075202), on each method's anharmonic curves. All take HSE06's electron–phonon coupling with the bands within 26 meV of the edge, uncorrected for the cell's charge, and a point charge's Sommerfeld factor at HSE06's harmonic mean mass. That analysis is by our own code. There is no spin–orbit coupling, dispersion term, vibrational entropy or narrowing of the gap by vibrations.", "lab_check": {"result": "This kind missed most of the marks that were set before it was compared with measurements. Only its levels passed. The figures are HSE06's, mostly for Si, Ge and GaN, and no gate oxide or silicon nitride was checked.", "levels": "Passed in HSE06 and DD-r²SCAN, and missed in the other two. 55 of 57 were found, and missed by 0.13 eV on average (10% of the gap), and by up to 0.67. DD-r²SCAN's missed by 0.13, HISS's by 0.18 and r²SCAN's by 0.28. Differences within a host missed by 0.14 eV, which is 90% of their mean size, though those over 0.2 eV had the right sign in 93% of pairs. The only three in oxides (Ga₂O₃ and ZnO) were all about 0.4 eV too shallow (34 to 71% of their depth). HSE06's gaps of GaN and AlN are 8% too narrow, and the other hybrids' 5 to 16% too wide. Oxides' gaps may be further off.", "relaxation_energies": "Missed. 20 were too large by 0.17 eV on average (53% of the measured mean), as an offset and not a factor, and the other hybrids' were larger still. In GaN about 0.07 eV of that comes from how the measured ones are defined. Changes within a host were good to 28%, and those over 0.1 eV had the right sign in 96% of pairs. Ten phonon energies were 37% too low, largely as they leave out the ions beyond the cell.", "light": "Missed. All 16 energies were too low, by 0.45 eV on average (17%; DD-r²SCAN's missed by 12% and HISS's by 11%) and by up to 1.3 in ZnO, though changes over 0.2 eV within a host all had the right sign. Ten widths in GaN were within 11% on average, but their order was unreliable.", "cross_sections": "Missed badly. 30 of 44 got a value. The 16 that release under three times their relaxation energy were off by a median factor of 10, and by up to 10⁵. The other 14 were off by a median factor of about 6,000, and by up to 10¹⁰ or more, nearly all too low, as were all 7 at attractive centres.", "barriers": "Missed. The cross-sections' own had a value for only 11, which missed by 0.02 eV on average, or as much as their size. Of the 16 classical barriers on the curves, 8 were under 0.1 eV, and the rest were 0.12 to 2.3 eV. So a high barrier or a small cross-section here doesn't show that the real capture is slow."}, "known_error": "A random sample, of 69 levels of 25 defects, was repeated in HSE06 in a cell about twice as large, at one k-point. In gaps over 2 eV the levels moved by 0.3% of the gap on average, the relaxation energies by 1.5% of their mean and the barriers by 5% of theirs. In narrower gaps those were 1.3%, 7% and 27%, the last mostly in a few cases. Cross-sections typically moved under twofold, but at worst by over 10⁵ (in Ge). By the later, fuller set of those repeats, about one in nine distances between the minima, and one in seven Huang–Rhys factors, moved by 10% or more. Searching 26 crossings in all coordinates changed their barriers by about 20% of their mean, and lowered 5 by over 0.1 eV. In a small cell, VASP's HSE06 repeated 172 sums of the two relaxation energies to 0.3% of their mean in the wider gaps, and to 0.5% in the narrower. In one more it ended in another electronic state, and was 55% higher. A barrier that rests on an extended curve is rough. Searching 61 defects again, with three times the random moves, found a lower state at 7 of their 183 stable charges (4%).", "definitions": "Q is the mass-weighted distance along the straight line from the higher charge's minimum (x = 0) to the lower's (x = 1). A charge's relaxation energy is its energy at the other's structure above its own minimum. Its phonon energy is from the cell's curvature along Q about that minimum, and its Huang–Rhys factor counts the phonons in its relaxation. A barrier on the curves is the least classical energy at which the two states meet, with the carrier at its band's edge. Tunnelling or a crossing off the line can make a real activation energy far lower, and a repulsive centre's field adds to it. Marcus's is (released − λ)²/4λ, for the mean relaxation energy λ, where the two are within twofold. A capture is inverted if it releases more than the final charge's relaxation energy. Light's energies are vertical ones, between the level and that band's edge. They're given where they lie in the gap and both charges keep the carrier on the defect, and don't show that it glows. A width is at half height, for a Gaussian. It takes one vibration along the line for all those in the cell, and so is narrower than they would give wherever soft and stiff ones both take part. A cross-section is for direct capture by many phonons alone, into one final structure, and is the coefficient over √(3kT/m), with the density-of-states mass. It leaves out capture through excited or hydrogen-like states, other vibrations, Auger capture and light, so a real one can be far larger. The carrier is taken to be in its band, though many oxides trap holes by themselves. A host's atom between the sites, with an empty site beside it, has sometimes just swung aside by about 1 Å, with its bonds whole. A small v is a vacancy.", "notes_with_values_in_HSE06_unless_they_name_another_method": ["In this host HSE06 traps a hole with no defect, about 0.11 eV from its band's edge. So a defect binds one only by as much as its level is deeper than that.", "Some of these results are doubtful; see the notes after them."], "band_gap_eV": {"HSE06": 5.72, "DD-r²SCAN": 6.58, "HISS": 6.58, "r²SCAN": 4.59}, "level_above_valence_band_eV": {"HSE06": 2.16, "DD-r²SCAN": 2.7, "HISS": 2.86, "r²SCAN": 1.42}, "distance_between_the_minima_u½Å": {"HSE06": 2.81, "DD-r²SCAN": 2.86, "HISS": 2.89, "r²SCAN": 2.71}, "longest_move_of_an_atom_Å": {"HSE06": 0.13, "DD-r²SCAN": 0.13, "HISS": 0.14, "r²SCAN": 0.13}, "part_of_each_relaxation_energy_from_ions_beyond_the_cell_eV": 0.28, "states": [{"charge": 0, "net_spin_μB": 1, "structure_in_HSE06": "One N lies on a 3-fold site of O, with 3 Hf at 2.10 to 2.18 Å and 2 O at 2.58 to 2.61 Å.", "relaxation_energy_eV": {"HSE06": 1.16, "DD-r²SCAN": 1.22, "HISS": 1.28, "r²SCAN": 1.03}, "phonon_energy_meV": {"HSE06": 30, "DD-r²SCAN": 31, "HISS": 31, "r²SCAN": 29}, "Huang_Rhys_factor": {"HSE06": 33.0, "DD-r²SCAN": 34.0, "HISS": 36.0, "r²SCAN": 29.0}}, {"charge": -1, "net_spin_μB": 0, "structure_in_HSE06": "One N lies on a 3-fold site of O, with 3 Hf at 1.99 to 2.07 Å.", "relaxation_energy_eV": {"HSE06": 1.18, "DD-r²SCAN": 1.22, "HISS": 1.27, "r²SCAN": 1.09}, "phonon_energy_meV": {"HSE06": 32, "DD-r²SCAN": 32, "HISS": 32, "r²SCAN": 31}, "Huang_Rhys_factor": {"HSE06": 32.0, "DD-r²SCAN": 33.0, "HISS": 34.0, "r²SCAN": 29.0}}], "electron_capture": {"reaction": "N_O(0) + e⁻ → N_O(-1)", "centre": "neutral", "energy_released_eV": {"HSE06": 3.56, "DD-r²SCAN": 3.88, "HISS": 3.71, "r²SCAN": 3.16}, "Marcus's_barrier_eV": {"HSE06": 1.21, "DD-r²SCAN": 1.45, "HISS": 1.16, "r²SCAN": 1.04}, "emitted_light_eV": {"HSE06": 2.38, "DD-r²SCAN": 2.66, "HISS": 2.44, "r²SCAN": 2.07}, "its_width_at_0_K_eV": {"HSE06": 0.53, "DD-r²SCAN": 0.53, "HISS": 0.54, "r²SCAN": 0.51}, "absorbed_light_that_frees_the_carrier_eV": {"HSE06": 4.72, "DD-r²SCAN": 5.1, "HISS": 5.0, "r²SCAN": 4.19}, "doubts_on_the_cross_section": "In HSE06 the capture releases over three times its relaxation energy, where one vibration gives far too little, and other routes usually take over.", "direct_multiphonon_cross_section_at_300_K_cm²": {"HSE06": "under 1e-24", "DD-r²SCAN": "under 1e-24", "HISS": "under 1e-24", "r²SCAN": "under 1e-24"}, "in_HSE06": {"coupling_eV_per_u½Å": 0.0048, "coupling_taken_at": "N_O(-1)", "Sommerfeld_factor_at_300_K": 1.0}}, "hole_capture": {"reaction": "N_O(-1) + h⁺ → N_O(0)", "centre": "attractive", "energy_released_eV": {"HSE06": 2.16, "DD-r²SCAN": 2.7, "HISS": 2.86, "r²SCAN": 1.42}, "barrier_rests_on_an_extended_curve_in": "HSE06, DD-r²SCAN and r²SCAN", "barrier_on_the_curves_eV": {"r²SCAN": 0.04}, "Marcus's_barrier_eV": {"HSE06": 0.21, "DD-r²SCAN": 0.45, "HISS": 0.49, "r²SCAN": 0.03}, "emitted_light_eV": {"HSE06": 1.0, "DD-r²SCAN": 1.48, "HISS": 1.58, "r²SCAN": 0.39}, "its_width_at_0_K_eV": {"HSE06": 0.52, "DD-r²SCAN": 0.54, "HISS": 0.55}, "absorbed_light_that_frees_the_carrier_eV": {"HSE06": 3.34, "DD-r²SCAN": 3.92, "HISS": 4.13, "r²SCAN": 2.51}, "doubts_on_the_cross_section": "An attractive centre often captures much faster through its hydrogen-like states. A value over 1.4e-14 cm² passes what s-wave scattering allows at 300 K, so it only shows that the capture is very fast.", "direct_multiphonon_cross_section_at_300_K_cm²": {"HSE06": 1.5e-15, "DD-r²SCAN": 5.4e-18, "HISS": 2.9e-18, "r²SCAN": 1.6e-13}, "its_range_among_the_hybrids_in_decades": 2.7, "in_HSE06": {"coupling_eV_per_u½Å": 0.032, "coupling_taken_at": "N_O(0)", "Sommerfeld_factor_at_300_K": 15.0, "coefficient_at_300_K_cm³_per_s": 9.7e-09, "cross_section_cm²": {"150 K": 8.2e-16, "450 K": 3e-15}, "its_activation_energy_near_300_K_eV": 0.04}}, "agreement_between_methods": {"the_level_lies": {"in the gap's lower half": "HSE06, DD-r²SCAN, HISS and r²SCAN"}, "the_lower_barrier_on_the_curves_is": {"the hole's": "HSE06, DD-r²SCAN, HISS and r²SCAN"}, "the_electron's_capture_is": {"inverted": "HSE06, DD-r²SCAN, HISS and r²SCAN"}, "the_hole's_capture_is": {"inverted": "HSE06, DD-r²SCAN, HISS and r²SCAN"}, "range_of_λ_among_the_hybrids_as_percent_of_its_mean": 9}, "atoms_in_HSE06": {"orbital_that_takes_the_carrier": "By Löwdin's projections at x = 0.5 and one k-point, which can make like atoms differ, it has 63% on N1 (mostly p), 7% on Hf2 (mostly d) and 5% on Hf1 (mostly d), and 1% on the half of the atoms that is furthest from the defect.", "bonds_and_near_distances_that_change_most_Å_from_0_to_-1": ["O5–Hf2 2.215 → 2.334", "Hf2–N1 2.104 → 1.986", "Hf3–N1 2.180 → 2.066", "Hf1–O3 2.217 → 2.316", "Hf1–N1 2.102 → 2.006", "Hf1–O4 2.148 → 2.245"], "columns": "atom | place at x = 0, in Å from the defect's middle | move to x = 1, in Å | moments at x = 0 and 1, in μB | Bader charges likewise", "nearest_atoms": ["N1 | 0.00 0.00 0.00 | -0.05 0.01 -0.02 | 0.72 0.00 | -1.27 -1.70", "Hf1 | 1.76 1.12 0.25 | -0.12 -0.06 -0.01 | 0.03 0.00 | 2.72 2.69", "Hf2 | -1.25 -1.54 0.71 | 0.07 0.07 -0.03 | 0.04 0.00 | 2.73 2.67", "Hf3 | -0.75 0.67 -1.94 | 0.02 -0.04 0.07 | 0.03 0.00 | 2.73 2.70", "O1 | -2.36 -0.47 -0.95 | -0.06 0.00 -0.02 | 0.01 0.00 | -1.41 -1.41", "O2 | 0.98 1.76 -1.66 | -0.01 0.00 -0.01 | 0.00 0.00 | -1.36 -1.36", "O3 | 2.85 2.15 1.89 | -0.01 -0.01 0.01 | 0.00 0.00 | -1.41 -1.41", "O4 | 3.31 2.23 -0.75 | -0.01 -0.01 -0.01 | 0.00 0.00 | -1.41 -1.42", "O5 | -2.31 -3.08 1.90 | -0.01 -0.01 0.00 | 0.00 0.00 | -1.41 -1.41"]}, "curves_in_HSE06": {"columns": "x | Q in u½Å | the cell's energy in eV above its own minimum, of N_O(0) | of N_O(-1). Brackets mark a point that the curve leaves out, as one charge's electrons are changing their state there or before it, and a dash one that wasn't obtained.", "points": ["-1.76 | -4.95 | 2.600 | 6.194", "-1.29 | -3.62 | 1.398 | 4.360", "-0.84 | -2.36 | 0.597 | 2.885", "-0.40 | -1.13 | 0.138 | 1.716", "0.00 | 0.00 | 0.000 | 0.895", "0.25 | 0.70 | 0.054 | 0.511", "0.50 | 1.41 | 0.218 | 0.231", "0.75 | 2.11 | 0.493 | 0.059", "1.00 | 2.81 | 0.879 | 0.000", "1.39 | 3.90 | 1.689 | 0.148", "1.78 | 5.00 | (2.587) | 0.611", "2.17 | 6.09 | – | 1.413", "2.56 | 7.20 | – | 2.615"]}, "host_crystal": {"primitive_cell_Å": ["5.1136 0.0000 -0.0068", "0.0000 5.1816 0.0000", "-0.8647 0.0000 5.2237"], "supercell_matrix": [[-1, 2, -1], [1, 2, 1], [2, -1, -1]], "nearest_image_Å": 12.4, "means_over_directions_in_r²SCAN": {"optical_permittivity": 4.55, "static_permittivity": 17.6, "mean_longitudinal_optical_phonon_meV": 83}, "masses_of_one_band_and_valley_in_HSE06": {"electron": {"density_of_states": 1.6, "harmonic_mean": 1.3}, "hole": {"density_of_states": 3.1, "harmonic_mean": 2.7}}}, "notes_on_the_results": {"notes_with_values_in_HSE06_unless_they_name_another_method": ["N_O(0) is never the lowest charge (a negative U), by at least 0.13 eV: +2 and -1 are equal at 1.73 eV from the valence band's edge, though their lowest states and its own aren't all on one kind of site.", "This N_O(-1) lies 0.56 eV above the lowest that was found at that charge, which lies on site 1 of O's 2 kinds (4 Hf at a mean 2.20 Å in the crystal). The level between the two charges' lowest states, which needs a change of site, is at 1.60 eV from the valence band's edge."]}, "run_times": ["HSE06 relaxation and search for lower electronic states in our DFT code, 4 runs (144 atoms): 29 to 50 s each on one H100.", "HSE06 in our DFT code: both charges' relaxations, the points of both curves, and the searches for lower electronic states (144 atoms): 241 s on one H100.", "HSE06 relaxation of the perfect supercell, and band edges in the primitive cell, in our DFT code (144 atoms): 19 s on one H200.", "HSE06 electron–phonon couplings with the band edges in our DFT code (144 atoms): 180 s on one H100.", "DD-r²SCAN in our DFT code: both charges' relaxations, the points of both curves, and the searches for lower electronic states (144 atoms): 294 s on one H100.", "DD-r²SCAN relaxation of the perfect supercell, and band edges in the primitive cell, in our DFT code (144 atoms): 17 s on one H200.", "HISS in our DFT code: both charges' relaxations, the points of both curves, and the searches for lower electronic states (144 atoms): 302 s on one H100.", "HISS relaxation of the perfect supercell, and band edges in the primitive cell, in our DFT code (144 atoms): 49 s on one H200.", "r²SCAN in our DFT code: both charges' relaxations, the points of both curves, and the searches for lower electronic states (144 atoms): 1,951 s on 32 vCPUs (Intel Xeon).", "r²SCAN relaxation of the perfect supercell, and band edges in the primitive cell, in our DFT code (144 atoms): 20 s on 32 vCPUs (AMD EPYC)."]}